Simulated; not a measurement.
{"formula": "BaSbSe2F", "space_group": "P-1", "property": "lattice thermal conductivity", "of": {"temperature_K": 300}, "method": {"name": "the phonons' Boltzmann equation with three-phonon, four-phonon and isotope scattering, and wave-like tunnelling between branches, on forces from r²SCAN+rVV10", "program": "The DFT code, phono3py 4.13 and FourPhonon 1.3, with our own scripts for the force constants", "known_error": "In our test of r²SCAN+rVV10 near 300 K on 14 crystals of layers or chains, and none of molecules, it was typically a factor of 1.4 from the measured value, and mostly too high."}, "notes": ["The conductivity is a mean over directions, for the perfect lattice as it is at 0 K, whether or not that survives to this temperature.", "The force constants were fitted to the forces in 142 randomly displaced supercells, with Born charges found by perturbation theory with r²SCAN.", "The strongest bonds set the cubic forces' share, which says little of a loosely held atom.", "The carriers' medians are weighted by the heat that each mode carries, and that of the free path needn't be the product of the other two. These medians follow whichever modes still carry the heat, so more scattering can raise them.", "Branches are counted from the lowest at each wavevector.", "The phonons' mesh has 405 wavevectors, and a listed mode's share of the heat is that of all its equivalent wavevectors together. The modes nearest Γ also stand for the longer waves that the mesh misses, so their shares, and those of the lowest frequencies, depend on the mesh. The four-phonon rates are sampled at random, so the lifetime and share of a mode that is scattered mostly that way can be far off.", "Tunnelling between branches is in the conductivity, and is left out of the shares of the heat and of the medians.", "An element's sites are numbered in the order in which the structure lists them.", "Wavevectors q are in the reciprocal axes of the conventional cell.", "The values leave out spin–orbit coupling.", "The remaining notes are on the crystal's structure and ground state.", "The gap in r²SCAN+rVV10 is typically 20 to 30% too narrow, by our tests."], "caution": "Some of these results are doubtful; see the notes after them.", "structure": {"cell": {"a": 6.23, "b": 6.332, "c": 13.815, "alpha": 85.1, "beta": 85.35, "gamma": 89.83}, "sites": [["Ba", "2i", 0.228, 0.476, 0.1078], ["Ba", "2i", 0.272, 0.0154, 0.8935], ["Sb", "2i", 0.2351, 0.9694, 0.3745], ["Sb", "2i", 0.2696, 0.621, 0.6253], ["Se", "2i", 0.1554, 0.3748, 0.3823], ["Se", "2i", 0.2114, 0.957, 0.1945], ["Se", "2i", 0.2876, 0.5282, 0.8044], ["Se", "2i", 0.3372, 0.03, 0.6284], ["F", "2i", -0.0001, 0.7511, 0.0016], ["F", "2i", 0.5003, 0.746, 0.0018]], "relaxed_in": "r²SCAN+rVV10", "starting_structure": "a measured one from the Crystallography Open Database"}, "values": {"conductivity_W_per_m_K": 1.1, "conductivity_by_axis_W_per_m_K": {"a": null, "b": null, "c": null}, "principal_conductivities_W_per_m_K": [null, null, 1.8], "isotopically_pure_conductivity_W_per_m_K": 1.1, "conductivity_in_100_nm_grains_W_per_m_K": 0.9, "frequency_below_which_heat_is_carried_in_100_nm_grains_cm-1": {"50%": 40, "90%": 198}, "percent_of_heat_by_the_lowest_three_branches_in_100_nm_grains": 46, "lattice_thermal_diffusivity_mm2_per_s": 0.76, "isochoric_heat_capacity_MJ_per_m3_K": 1.46, "heat_carriers": {"median_free_path_nm": 11, "median_speed_km_per_s": 1.4, "median_lifetime_ps": 8.9, "percent_of_heat_capacity_that_carries_half_the_heat": 1.7}, "frequency_below_which_heat_is_carried_cm-1": {"50%": 32, "90%": 188}, "percent_of_heat_by_frequency_cm-1": {"0 to 25": 38, "25 to 50": 30, "50 to 75": 7, "75 to 100": 6, "100 to 125": 5, "125 to 150": 2, "150 to 175": 1, "175 to 200": 4, "200 to 225": 3, "225 to 250": 2, "over 250": 3}, "percent_of_heat_by_branch": {"1": 17, "2": 22, "3": 18, "4": 4, "5": 4, "6": 2, "7 to 60": 34}, "modes_that_carry_the_most_heat": [{"branch": 3, "at": "q = (1/9, 0, 0)", "equivalent_wavevectors": 2, "frequency_cm-1": 21, "speed_km_per_s": 3.4, "lifetime_ps": 27, "percent_of_heat": 2.5}, {"branch": 2, "at": "q = (1/9, 0, 0)", "equivalent_wavevectors": 2, "frequency_cm-1": 10, "speed_km_per_s": 1.7, "lifetime_ps": 110, "percent_of_heat": 2.5}, {"branch": 2, "at": "q = (0, 1/9, 0)", "equivalent_wavevectors": 2, "frequency_cm-1": 10, "speed_km_per_s": 1.7, "lifetime_ps": 93, "percent_of_heat": 2.1}, {"branch": 3, "at": "q = (0, 1/9, 0)", "equivalent_wavevectors": 2, "frequency_cm-1": 18, "speed_km_per_s": 2.7, "lifetime_ps": 27, "percent_of_heat": 1.6}, {"branch": 1, "at": "q = (1/9, 0, 0)", "equivalent_wavevectors": 2, "frequency_cm-1": 9, "speed_km_per_s": 1.8, "lifetime_ps": 60, "percent_of_heat": 1.6}, {"branch": 3, "at": "q = (1/9, 1/9, 0)", "equivalent_wavevectors": 2, "frequency_cm-1": 25, "speed_km_per_s": 2.8, "lifetime_ps": 26, "percent_of_heat": 1.3}, {"branch": 3, "at": "q = (1/9, −1/9, 0)", "equivalent_wavevectors": 2, "frequency_cm-1": 25, "speed_km_per_s": 2.7, "lifetime_ps": 24, "percent_of_heat": 1.2}, {"branch": 3, "at": "q = (1/9, 0, −1/5)", "equivalent_wavevectors": 2, "frequency_cm-1": 22, "speed_km_per_s": 3.0, "lifetime_ps": 21, "percent_of_heat": 1.2}], "heat_capacity_weighted_anharmonic_linewidth_percent_of_frequency": 2.2, "cubic_forces_at_classical_thermal_displacements_percent_of_harmonic": 23, "four_phonon_percent_of_heat_carrying_phonons_scattering": 16, "tunnelling_percent_of_conductivity": 13}, "ground_state": {"method": "r²SCAN+rVV10", "program": "dft", "energy_above_hull_meV_per_atom": 0, "magnetic_order": "none"}, "notes_on_the_results": {"notes": ["The direction of the lowest principal value lies 5° from the normal to a and b.", "The lowest value by direction isn't settled, since much of it is tunnelling between modes, which this method overestimates across weakly bound layers or chains. So only the highest counts as a value.", "The conductivity would be 23% higher without four-phonon scattering, and 1% lower in the relaxation-time approximation.", "Our own correction for the longest sound waves, which phono3py's mesh samples poorly, gives 10% of the conductivity.", "The grains' walls are taken to scatter every phonon. The conductivity in grains includes 0.14 W/(m K) of tunnelling, which was calculated again with the walls' scattering added to the modes' widths.", "Tunnelling isn't calculated again for the mean values without four-phonon scattering and with one isotope of each element, but is held at 0.14 W/(m K).", "By the fitted force constants, the lowest optical mode at Γ is 34 cm⁻¹, with 53% of its kinetic energy on Sb (28% on Sb2 and 25% on Sb1) and 45% on Se (25% on Se1 and 14% on Se4); and the lowest mode of the waves that double the cell, at q = (0, 0, 1/2), is 11 cm⁻¹, moving the atoms mostly along a, with 41% of its kinetic energy on Ba (21% on Ba1 and 20% on Ba2), 33% on Se (11% on Se2 and 11% on Se3) and 20% on Sb (12% on Sb2). Under 40 cm⁻¹ the fit can be off by tens of cm⁻¹, and can hide a weak instability. A mode can be low because its atoms are heavy, so these shares needn't show which atom is held most loosely.", "A separate calculation of its harmonic spectrum, by frozen waves, found no imaginary mode at its own wavevectors."]}, "run_times": {"this_property": ["Drawing of randomly displaced supercells: 2 s on 4 vCPUs (AMD EPYC).", "r²SCAN+rVV10 single point, 146 runs: from 8 s (60 atoms, 3 k-points) to 1.9 min (100 atoms, 6 k-points) on 16 vCPUs, summing to 72 min.", "r²SCAN DFPT permittivity and Born charges with their ground state (20 atoms, 32 k-points, further k-points of its own for the field's response): 4.5 min on 16 vCPUs (AMD EPYC).", "phono3py and FourPhonon, phonon Boltzmann transport with three-phonon scattering and randomly sampled four-phonon processes, after a fit of force constants to given forces (20 atoms, 405 three-phonon q-points): 10 min on 16 vCPUs (AMD EPYC).", "Together these used 23 vCPU-hours."]}}